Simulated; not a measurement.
{"property": "capture of carriers at a defect's level", "host": "wurtzite AlN", "formula": "AlN", "space_group": "P6_3mc", "defect": "Tc on a site of Al", "symbol": "Tc_Al", "level": "(-1/-2)", "series": ["Capture at the levels of Tc_Al in wurtzite AlN", "Capture at the (-1/-2) level of Tc_Al in wurtzite AlN, alone and with a neighbouring defect", "Capture at the (-1/-2) level of defects on a site of Al in wurtzite AlN", "Capture at the (-1/-2) level of Tc on a cation's site, in several hosts"], "method": "Every value is calculated by DFT, and not measured, in our plane-wave PAW DFT code. Each is under its method's name: the screened hybrid HSE06; DD-r²SCAN, which is r²SCAN with a share of 1/ε∞ = 0.236 of unscreened exact exchange; the middle-range hybrid HISS; or plain r²SCAN, whose gap is too narrow. The cell has 160 sites, on r²SCAN's lattice, with one mean-value k-point and smooth cutoffs centred on 480 eV (HSE06 and HISS) and 510 eV (DD-r²SCAN and r²SCAN). Each charge's start came from a search of many sites, shapes and spins in r²SCAN and HSE06. HSE06 relaxed those starts. To find two states that a downhill path joins, one charge's structure is then given the other charge and relaxed. Each method relaxed both states at those spins, and followed each along the line through the minima, with closed shells kept unpolarised. Lower electronic states were searched for at both minima's structures, and not at the other points. The points take a looser SCF tolerance than the default, which moved a test's energy by under 0.2 meV. Where the carrier leaves its orbital on the defect, the difference of the two curves is extended as a straight line. Levels have Kumagai and Oba's correction (Phys. Rev. B 89, 195205), and count from that method's own band edges. The ions beyond the cell are added, as a second vibration that a point charge displaces, to the relaxation energies, Huang–Rhys factors, light, barriers and cross-sections. Cross-sections follow Alkauskas, Yan and Van de Walle (Phys. Rev. B 90, 075202), on each method's anharmonic curves. All take HSE06's electron–phonon coupling with the bands within 26 meV of the edge, uncorrected for the cell's charge, and a point charge's Sommerfeld factor at HSE06's harmonic mean mass. That analysis is by our own code. There is no spin–orbit coupling, dispersion term, vibrational entropy or narrowing of the gap by vibrations.", "lab_check": {"result": "This kind missed most of the marks that were set before it was compared with measurements. Only its levels passed. The figures are HSE06's, mostly for Si, Ge and GaN, and no gate oxide or silicon nitride was checked.", "levels": "Passed in HSE06 and DD-r²SCAN, and missed in the other two. 55 of 57 were found, and missed by 0.13 eV on average (10% of the gap), and by up to 0.67. DD-r²SCAN's missed by 0.13, HISS's by 0.18 and r²SCAN's by 0.28. Differences within a host missed by 0.14 eV, which is 90% of their mean size, though those over 0.2 eV had the right sign in 93% of pairs. The only three in oxides (Ga₂O₃ and ZnO) were all about 0.4 eV too shallow (34 to 71% of their depth). HSE06's gaps of GaN and AlN are 8% too narrow, and the other hybrids' 5 to 16% too wide. Oxides' gaps may be further off.", "relaxation_energies": "Missed. 20 were too large by 0.17 eV on average (53% of the measured mean), as an offset and not a factor, and the other hybrids' were larger still. In GaN about 0.07 eV of that comes from how the measured ones are defined. Changes within a host were good to 28%, and those over 0.1 eV had the right sign in 96% of pairs. Ten phonon energies were 37% too low, largely as they leave out the ions beyond the cell.", "light": "Missed. All 16 energies were too low, by 0.45 eV on average (17%; DD-r²SCAN's missed by 12% and HISS's by 11%) and by up to 1.3 in ZnO, though changes over 0.2 eV within a host all had the right sign. Ten widths in GaN were within 11% on average, but their order was unreliable.", "cross_sections": "Missed badly. 30 of 44 got a value. The 16 that release under three times their relaxation energy were off by a median factor of 10, and by up to 10⁵. The other 14 were off by a median factor of about 6,000, and by up to 10¹⁰ or more, nearly all too low, as were all 7 at attractive centres.", "barriers": "Missed. The cross-sections' own had a value for only 11, which missed by 0.02 eV on average, or as much as their size. Of the 16 classical barriers on the curves, 8 were under 0.1 eV, and the rest were 0.12 to 2.3 eV. So a high barrier or a small cross-section here doesn't show that the real capture is slow."}, "known_error": "A random sample, of 69 levels of 25 defects, was repeated in HSE06 in a cell about twice as large, at one k-point. In gaps over 2 eV the levels moved by 0.3% of the gap on average, the relaxation energies by 1.5% of their mean and the barriers by 5% of theirs. In narrower gaps those were 1.3%, 7% and 27%, the last mostly in a few cases. Cross-sections typically moved under twofold, but at worst by over 10⁵ (in Ge). By the later, fuller set of those repeats, about one in nine distances between the minima, and one in seven Huang–Rhys factors, moved by 10% or more. Searching 26 crossings in all coordinates changed their barriers by about 20% of their mean, and lowered 5 by over 0.1 eV. In a small cell, VASP's HSE06 repeated 172 sums of the two relaxation energies to 0.3% of their mean in the wider gaps, and to 0.5% in the narrower. In one more it ended in another electronic state, and was 55% higher. A barrier that rests on an extended curve is rough. Searching 47 defects again, with three times the random moves, found a state that was over 0.1 eV lower at 5 of their 154 stable charges (3%), all in oxides.", "definitions": "Q is the mass-weighted distance along the straight line from the higher charge's minimum (x = 0) to the lower's (x = 1). A charge's relaxation energy is its energy at the other's structure above its own minimum. Its phonon energy is from the cell's curvature along Q about that minimum, and its Huang–Rhys factor counts the phonons in its relaxation. A barrier on the curves is the least classical energy at which the two states meet, with the carrier at its band's edge. Tunnelling or a crossing off the line can make a real activation energy far lower, and a repulsive centre's field adds to it. Marcus's is (released − λ)²/4λ, for the mean relaxation energy λ, where the two are within twofold. A capture is inverted if it releases more than the final charge's relaxation energy. Light's energies are vertical ones, between the level and that band's edge. They're given where they lie in the gap and both charges keep the carrier on the defect, and don't show that it glows. A width is at half height, for a Gaussian. It takes one vibration along the line for all those in the cell, and so is narrower than they would give wherever soft and stiff ones both take part. A cross-section is for direct capture by many phonons alone, into one final structure, and is the coefficient over √(3kT/m), with the density-of-states mass. It leaves out capture through excited or hydrogen-like states, other vibrations, Auger capture and light, so a real one can be far larger. The carrier is taken to be in its band, though many oxides trap holes by themselves. A host's atom between the sites, with an empty site beside it, has sometimes just swung aside by about 1 Å, with its bonds whole. A small v is a vacancy.", "band_gap_eV": {"HSE06": 5.59, "DD-r²SCAN": 6.65, "HISS": 6.62, "r²SCAN": 4.91}, "level_above_valence_band_eV": {"HSE06": 5.14, "DD-r²SCAN": 5.82, "HISS": 5.8, "r²SCAN": 4.57}, "distance_between_the_minima_u½Å": {"HSE06": 2.84, "DD-r²SCAN": 3.06, "HISS": 2.66, "r²SCAN": 3.16}, "longest_move_of_an_atom_Å": {"HSE06": 0.26, "DD-r²SCAN": 0.28, "HISS": 0.24, "r²SCAN": 0.29}, "part_of_each_relaxation_energy_from_ions_beyond_the_cell_eV": 0.2, "states": [{"charge": -1, "net_spin_μB": 5, "structure_in_HSE06": "One Tc lies on a 4-fold site of Al, with 4 N at 2.14 to 2.15 Å.", "relaxation_energy_eV": {"HSE06": 0.84, "DD-r²SCAN": 0.92, "HISS": 0.87, "r²SCAN": 0.87}, "phonon_energy_meV": {"HSE06": 26, "DD-r²SCAN": 25, "HISS": 28, "r²SCAN": 24}, "Huang_Rhys_factor": {"HSE06": 27.0, "DD-r²SCAN": 30.0, "HISS": 26.0, "r²SCAN": 30.0}}, {"charge": -2, "net_spin_μB": 4, "structure_in_HSE06": "One Tc lies 0.32 Å from a 4-fold site of Al, with 4 N at 2.13 to 2.28 Å and 1 Al at 2.74 Å.", "relaxation_energy_eV": {"HSE06": 0.66, "DD-r²SCAN": 0.71, "HISS": 0.68, "r²SCAN": 0.69}, "phonon_energy_meV": {"HSE06": 25, "DD-r²SCAN": 25, "HISS": 26, "r²SCAN": 25}, "Huang_Rhys_factor": {"HSE06": 20.0, "DD-r²SCAN": 22.0, "HISS": 20.0, "r²SCAN": 22.0}}], "electron_capture": {"reaction": "Tc_Al(-1) + e⁻ → Tc_Al(-2)", "centre": "repulsive", "energy_released_eV": {"HSE06": 0.45, "DD-r²SCAN": 0.82, "HISS": 0.82, "r²SCAN": 0.33}, "barrier_on_the_curves_eV": {"HSE06": 0.02, "DD-r²SCAN": 0.01, "HISS": 0.01, "r²SCAN": 0.06}, "Marcus's_barrier_eV": {"HSE06": 0.03, "DD-r²SCAN": 0.0, "HISS": 0.0, "r²SCAN": 0.06}, "emitted_light_eV": {"DD-r²SCAN": 0.11, "HISS": 0.14}, "absorbed_light_that_frees_the_carrier_eV": {"HSE06": 1.29, "DD-r²SCAN": 1.74, "HISS": 1.69, "r²SCAN": 1.2}, "direct_multiphonon_cross_section_at_300_K_cm²": {"HSE06": 2.8e-17, "DD-r²SCAN": 5.2e-17, "HISS": 3.7e-17, "r²SCAN": 6.6e-18}, "its_range_among_the_hybrids_in_decades": 0.3, "in_HSE06": {"coupling_eV_per_u½Å": 0.023, "coupling_taken_at": "Tc_Al(-2)", "Sommerfeld_factor_at_300_K": 0.0077, "coefficient_at_300_K_cm³_per_s": 5.9e-10, "cross_section_cm²": {"150 K": 7.3e-18, "450 K": 4.9e-17}, "its_activation_energy_near_300_K_eV": 0.04}}, "hole_capture": {"reaction": "Tc_Al(-2) + h⁺ → Tc_Al(-1)", "centre": "attractive", "energy_released_eV": {"HSE06": 5.14, "DD-r²SCAN": 5.82, "HISS": 5.8, "r²SCAN": 4.57}, "barrier_on_the_curves_eV": {"HSE06": "over 2.5", "DD-r²SCAN": "over 2.5", "HISS": "over 2.5", "r²SCAN": "over 2.5"}, "Marcus's_barrier_eV": {"HSE06": "over 2.5", "DD-r²SCAN": "over 2.5", "HISS": "over 2.5", "r²SCAN": "over 2.5"}, "emitted_light_eV": {"HSE06": 4.3, "DD-r²SCAN": 4.91, "HISS": 4.93, "r²SCAN": 3.7}, "its_width_at_0_K_eV": {"HSE06": 0.47, "DD-r²SCAN": 0.48, "HISS": 0.49, "r²SCAN": 0.46}, "absorbed_light_that_frees_the_carrier_eV": {"DD-r²SCAN": 6.53, "HISS": 6.48}, "doubts_on_the_cross_section": "In HSE06 the capture releases over three times its relaxation energy, where one vibration gives far too little, and other routes usually take over. An attractive centre often captures much faster through its hydrogen-like states.", "direct_multiphonon_cross_section_at_300_K_cm²": {"HSE06": "under 1e-24", "DD-r²SCAN": "under 1e-24", "HISS": "under 1e-24", "r²SCAN": "under 1e-24"}, "in_HSE06": {"coupling_eV_per_u½Å": 0.015, "coupling_taken_at": "Tc_Al(-1)", "Sommerfeld_factor_at_300_K": 32.0}}, "agreement_between_methods": {"the_level_lies": {"in the gap's upper half": "HSE06, DD-r²SCAN, HISS and r²SCAN"}, "the_lower_barrier_on_the_curves_is": {"the electron's": "HSE06, DD-r²SCAN, HISS and r²SCAN"}, "the_electron's_capture_is": {"not inverted": "HSE06 and r²SCAN", "inverted": "DD-r²SCAN and HISS"}, "the_hole's_capture_is": {"inverted": "HSE06, DD-r²SCAN, HISS and r²SCAN"}, "range_of_λ_among_the_hybrids_as_percent_of_its_mean": 8}, "atoms_in_HSE06": {"orbital_that_takes_the_carrier": "By Löwdin's projections at x = 0.5 and one k-point, which can make like atoms differ, it has 83% on Tc1 (mostly d), and 1% on the half of the atoms that is furthest from the defect.", "bonds_and_near_distances_that_change_most_Å_from_-1_to_-2": ["N3–Tc1 2.146 → 2.277", "N2–Tc1 2.145 → 2.277", "Al4–N7 1.927 → 1.976", "Al1–N5 1.900 → 1.944", "Al3–N4 1.845 → 1.813", "Al2–N6 1.892 → 1.923"], "columns": "atom | place at x = 0, in Å from the defect's middle | move to x = 1, in Å | moments at x = 0 and 1, in μB | Bader charges likewise", "nearest_atoms": ["Tc1 | 0.00 0.00 0.00 | 0.00 -0.18 0.18 | 3.63 2.81 | 1.07 0.54", "N1 | 0.00 0.00 2.14 | 0.00 0.07 0.16 | 0.14 0.11 | -2.32 -2.36", "N2 | 1.74 1.01 -0.74 | -0.03 -0.01 0.01 | 0.16 0.09 | -2.31 -2.36", "N3 | -1.74 1.01 -0.74 | 0.03 -0.01 0.01 | 0.16 0.09 | -2.31 -2.36", "N4 | 0.00 -2.01 -0.75 | 0.00 -0.04 -0.07 | 0.15 0.12 | -2.31 -2.33", "Al1 | 0.00 -1.81 2.48 | 0.00 0.04 -0.06 | 0.04 0.07 | 2.48 2.47", "Al2 | -3.12 0.01 -0.06 | 0.05 0.00 0.01 | 0.05 0.04 | 2.48 2.48", "Al3 | 0.00 -1.81 -2.58 | 0.00 0.01 -0.03 | 0.03 0.03 | 2.48 2.48", "N5 | 0.00 -1.83 4.38 | 0.00 -0.01 -0.02 | 0.01 0.00 | -2.49 -2.48", "N6 | -4.69 0.89 -0.65 | 0.01 -0.01 0.00 | 0.01 0.00 | -2.48 -2.49", "Al4 | 0.00 0.00 4.88 | 0.00 0.01 -0.08 | 0.01 0.01 | 2.49 2.49", "N7 | 0.00 0.00 6.80 | 0.00 0.00 -0.03 | 0.00 0.00 | -2.48 -2.48"]}, "curves_in_HSE06": {"columns": "x | Q in u½Å | the cell's energy in eV above its own minimum, of Tc_Al(-1) | of Tc_Al(-2). Brackets mark a point that the curve leaves out, as one charge's electrons are changing their state there or before it, and a dash one that wasn't obtained.", "points": ["-2.03 | -5.78 | 2.603 | –", "-1.49 | -4.23 | 1.398 | –", "-0.97 | -2.77 | 0.600 | (1.464)", "-0.47 | -1.34 | 0.140 | 0.887", "0.00 | 0.00 | 0.000 | 0.460", "0.25 | 0.71 | 0.039 | 0.281", "0.50 | 1.42 | 0.158 | 0.134", "0.75 | 2.13 | 0.356 | 0.036", "1.00 | 2.84 | 0.638 | 0.000", "1.50 | 4.27 | 1.481 | 0.171", "1.93 | 5.47 | 2.516 | 0.632", "2.34 | 6.63 | 3.864 | 1.433", "2.73 | 7.77 | 5.585 | 2.644"]}, "host_crystal": {"primitive_cell_Å": ["3.1071 0.0000 0.0000", "-1.5536 2.6908 0.0000", "0.0000 0.0000 4.9789"], "supercell_matrix": [[-4, 0, 0], [1, -2, 2], [2, 5, 0]], "nearest_image_Å": 12.4, "means_over_directions_in_r²SCAN": {"optical_permittivity": 4.24, "static_permittivity": 8.23, "mean_longitudinal_optical_phonon_meV": 113}, "masses_of_one_band_and_valley_in_HSE06": {"electron": {"density_of_states": 0.3, "harmonic_mean": 0.3}, "hole": {"density_of_states": 1.6, "harmonic_mean": 0.64}}}, "run_times": ["HSE06 relaxation and search for lower electronic states in our DFT code, 3 runs (160 atoms): 23 to 30 s each on one H100.", "HSE06 in our DFT code: both charges' relaxations, the points of both curves, and the searches for lower electronic states (160 atoms): 284 s on one H100.", "HSE06 relaxation of the perfect supercell, and band edges in the primitive cell, in our DFT code (160 atoms): 16 s on one H200.", "HSE06 electron–phonon couplings with the band edges in our DFT code (160 atoms): 106 s on one H100.", "DD-r²SCAN in our DFT code: both charges' relaxations, the points of both curves, and the searches for lower electronic states (160 atoms): 245 s on one H100.", "DD-r²SCAN relaxation of the perfect supercell, and band edges in the primitive cell, in our DFT code (160 atoms): 17 s on one H200.", "HISS in our DFT code: both charges' relaxations, the points of both curves, and the searches for lower electronic states (160 atoms): 345 s on one H100.", "HISS relaxation of the perfect supercell, and band edges in the primitive cell, in our DFT code (160 atoms): 34 s on one H200.", "r²SCAN in our DFT code: both charges' relaxations, the points of both curves, and the searches for lower electronic states (160 atoms): 559 s on 32 vCPUs (AMD EPYC).", "r²SCAN relaxation of the perfect supercell, and band edges in the primitive cell, in our DFT code (160 atoms): 12 s on one H200."]}